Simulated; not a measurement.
{"film": "amorphous In–Zn oxide (In:Zn = 1:5)", "defect": "one added H", "method": "Plane-wave PAW DFT in VASP 6.6.1, with the potentials In_d, Ga_d_GW, Zn, O and H, at 450 eV, in a periodic amorphous cell of about 72 metal atoms, made self-consistent at the one k-point (¼, ¼, ¼). Each run begins with a rough one in PBEsol, which in a charged cell gives a BRMIX warning, as it starts from neutral atoms. Every run is a single point at a structure that r²SCAN relaxed in our DFT code, in a cell that a learned potential had quenched. A defect's structure is a minimum from a search about one site. It needn't be the lowest there, nor its charge the stable one. The cell has one defect for about 100 O, and a uniform background cancels any charge. Its O are matched to the perfect film's by the least movement, which also names any vacant site, and a distance from the defect is from the nearest of that site and its H. r²SCAN and LAK are meta-GGAs, and HSE06 is a screened hybrid. A shift is a core electron's binding energy, as XPS sees it, less its element's mean in the perfect cell. An initial-state shift has no hole, and is that of the depth of r²SCAN's 1s level, for the metals too. A shift with the hole comes from the cost in total energy of taking an electron from one atom's O 1s, In 3d, Ga 2p or Zn 2p shell and out of the cell, while the valence electrons relax, without spin, and the atoms and the other core electrons are held. That cost less the 1s level's depth is set against its mean over eight O, or two atoms of that metal, drawn at random from the perfect cell, and the difference is added to the initial-state shift. A defect's cell is aligned with the perfect one on the levels of the half of the atoms that lie furthest from the defect. The atoms described are any hydroxyl's O, the nearest metal to any H on metal and, where electrons are trapped, the nearby metal or pair of metals whose spheres gain most s electrons in r²SCAN. Beside an H, those must also match the metals that hold the electrons in our DFT code. If that leaves no O or no metal, the most changed one is added, which is that within 4 Å whose 1s level the defect moves most, up or down. In, Ga and Zn count as bonded to O within 2.65, 2.35 and 2.5 Å, and to H within 2.45, 2.2 and 2.25, and H to O within 1.3.", "film's_making": "The film is modelled by 6 cubic, periodic and stoichiometric cells of 150 atoms, with no surface and no hydrogen of their own. A learned potential cooled each from a melt, at 30 K/ps from 1,900 to 700 K, at no pressure. Most compositions were cooled more slowly, but those like this one then tend to crystallise. 2 more of this film's cells were dropped for beginning to crystallise. r²SCAN relaxed the cells to zero pressure, though a cube keeps a shear stress of about 1 GPa, and aged them: it put a vacancy (neutral, and +2) or a proton at each O, or a hydride beside each metal atom, relaxed, undid that and relaxed again, and kept any form that was over 0.04 eV lower with no O–O or metal–metal bond. A wider search can still find lower ones. A sputtered or ALD film isn't made so, and its structure may differ.", "known_errors": "An initial-state shift can have the wrong sign beside a defect: in our first 450 or so defects, r²SCAN's hole added 0.4 to 1.0 eV at a hydroxyl, and took 0.3 to 1.0 eV from a metal with trapped electrons, 0.2 ± 0.1 from a hydride's metal and 0.1 ± 0.2 from an O beside a vacancy. Beside a charged defect that was alone, with no free carriers, the shifts would be roughly 0.2 eV higher for each positive charge and lower for each negative one, which can be 100% of them, and that isn't added. The few drawn atoms leave the zero of the shifts with a hole unsure by about 0.04 eV, or 8% of a shift of 0.5 eV. In five defects' cells, a cutoff of 600 eV or four k-points moved r²SCAN's shifts by at most 0.01 eV, or 2% of their mean size. Between gases, such shifts were within about 5% of those of PySCF with all electrons, though each metal had only two or three gases. No larger cell was tried, and no second code has repeated a film.", "lab_check": "Against hydroxyls' measured O 1s shifts in eight crystalline hydroxides and oxyhydroxides, r²SCAN's were 14% (0.16 eV) off on average, mostly too small, which passes our bar of 25%. LAK's and HSE06's were 12% off. In amorphous InGaZnO₄, ZnGa₂O₄ and ZnAl₂O₄, seven separations of O 1s from a metal's line, less the same in that metal's own oxide, were 92% (0.23 eV) off in r²SCAN, which misses that bar, though the sources themselves scatter by 0.1 to 0.3 eV. The shifts of metal–metal bonds in GaSe and InSe had the right sign and were 33% too small, but are too few for a test. No shift at a vacancy or a hydride was checked.", "series": "XPS shifts: added H atoms in amorphous In–Zn oxide (In:Zn = 1:5)", "cell": {"name": "cell 5, site 104", "atoms_with_no_defect": "In12 Zn60 O78", "side_Å": 12.18, "film's_density_g/cm³": 5.92}, "charge": "+1", "hydrogen_is": "a hydroxyl", "atoms_within_4_Å_of_the_defect_or_described_below,_by_their_numbers_in_this_cell,_xyz_in_Å": "H 150: 0.00 0.00 0.00; O 135: 0.26 -0.96 -0.08; O 72: -1.13 1.28 0.30; Zn 16: -1.66 -1.49 -0.11; Zn 30: 0.65 -1.06 2.03; Zn 37: 0.40 -1.17 -2.25; Zn 28: 0.17 2.40 1.19; O 142: 0.51 1.10 -2.42; O 140: 0.83 0.93 2.41; In 8: -1.53 1.50 -1.74; Zn 67: 2.06 1.55 -1.33; O 104: -2.27 -0.56 -1.72; Zn 55: -2.31 0.66 1.68; O 136: 2.93 0.65 0.17; Zn 54: 2.74 -1.33 -0.15; O 83: 1.25 3.15 -0.37; O 118: -2.77 -1.34 1.48; O 124: 2.33 -1.97 1.70; O 113: 2.39 -1.52 -2.11; O 133: -0.42 -2.58 2.82; Zn 69: 2.82 1.18 2.36; O 111: 0.16 -3.27 -2.22", "atoms": [{"line": "O 1s of atom 135", "is": "a hydroxyl's O", "neighbours_(and_how_many_O_each_metal_has)": "Zn at 1.99 Å (4 O), Zn at 2.15 Å (4 O), Zn at 2.18 Å (5 O); H at 0.997 Å", "from_the_defect_Å": 1.0, "in_the_perfect_film": "Zn at 1.92 Å (4 O), Zn at 2.01 Å (4 O), Zn at 2.03 Å (4 O), Zn at 2.18 Å (5 O)", "moved_from_there_Å": 0.23, "initial-state_shift_in_r²SCAN_eV": 0.77, "of_which_the_change_from_the_perfect_film_eV": 1.18, "shift_with_the_hole_eV": {"r²SCAN": 1.32, "LAK": 1.45, "HSE06": 1.35}}, {"line": "Zn 2p of atom 30", "is": "the most changed metal within 4 Å", "neighbours": "O at 1.94, 2.02, 2.03 and 2.15 Å; nearest metal Zn at 2.84 Å", "from_the_defect_Å": 2.38, "in_the_perfect_film": "O at 1.97, 2.03, 2.04 and 2.06 Å; nearest metal Zn at 2.81 Å", "moved_from_there_Å": 0.24, "initial-state_shift_in_r²SCAN_eV": 0.36, "of_which_the_change_from_the_perfect_film_eV": 0.21, "shift_with_the_hole_eV": {"r²SCAN": 0.42, "LAK": 0.46, "HSE06": 0.43}}], "other_atoms_within_4_Å": {"columns": "the atom (and its neighbours), its distance from the defect in Å, its initial-state shift in r²SCAN, and the change in that from the perfect film, in eV", "rows": ["O 72 (InZn2, was InZn3) 1.73 -0.39 -0.21", "Zn 16 (4 O) 2.23 -0.19 0.11", "Zn 37 (5 O, was 4 O) 2.57 -0.02 0.05", "Zn 28 (4 O) 2.68 0.03 -0.02", "O 142 (InZn3, was InZn2) 2.71 0.01 0.09", "O 140 (Zn4) 2.71 0.19 -0.07", "In 8 (6 O) 2.76 -0.24 -0.12", "Zn 67 (4 O) 2.90 0.13 -0.02", "O 104 (In2Zn2) 2.91 -0.21 -0.03", "Zn 55 (4 O) 2.93 -0.17 -0.11", "O 136 (InZn3) 3.01 -0.08 0.00", "Zn 54 (4 O, was 5 O) 3.05 -0.05 0.20", "O 83 (Zn4) 3.41 0.28 0.12", "O 118 (Zn4) 3.41 -0.41 -0.04", "O 124 (InZn3) 3.50 0.02 0.18", "O 113 (InZn3) 3.54 0.30 0.15", "O 133 (Zn4) 3.84 -0.12 0.06", "Zn 69 (5 O) 3.86 -0.14 -0.04", "O 111 (Zn4) 3.96 0.15 0.09"]}, "initial-state_shifts_in_r²SCAN_of_the_cell's_77_O_other_than_a_hydroxyl's": {"mean_change_from_the_perfect_film_of_the_11_within_4_Å_eV": 0.03, "greatest_eV": {"here": 0.9, "at_the_same_sites_in_the_perfect_film": 0.9}, "number_over_+0.8_eV": {"here": 1, "at_the_same_sites_in_the_perfect_film": 1}}, "rough_addition_to_the_shifts_beside_the_defect_if_it_were_alone,_with_no_background_or_free_carriers,_as_a_point_charge_in_the_film's_calculated_static_permittivity_eV": 0.23, "mean_seconds_for_one_hole_on_16_vCPUs,_with_the_last_two_starting_from_r²SCAN's_orbitals": {"the start in PBEsol": 150, "r²SCAN": 250, "LAK": 312, "HSE06": 1778}, "run_times": ["r²SCAN ground state, with core levels and field gradients, in VASP, 2 runs (150 to 151 atoms): 380 to 440 s each on 16 vCPUs (AMD EPYC, Intel Xeon).", "single points with a core hole in r²SCAN, then LAK, then HSE06, in VASP, 2 runs (151 atoms): 2,166 to 2,817 s each on 16 vCPUs (AMD EPYC).", "LAK ground state, with core levels and field gradients, in VASP (151 atoms): 472 s on 16 vCPUs (AMD EPYC).", "HSE06 ground state, with core levels and field gradients, in VASP (151 atoms): 1,980 s on 16 vCPUs (AMD EPYC)."]}